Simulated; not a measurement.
{"formula": "ZrVCr", "space_group": "Imma", "property": "magnetic moments under pressure", "method": {"name": "r²SCAN, from cells of slightly less and more volume with the shape and atoms relaxed, at 0 K", "program": "dft", "known_error": "In our tests of r²SCAN on three strongly magnetic metals, the net moment's fall with pressure was within 12% of the measured one in two of them, but three times too small in YFe₂, and in 29 crystals whose d ln m/d ln V was 1 or more, another meta-GGA found no magnetic order in half, and typically differed by a factor of two in the rest."}, "notes": ["r²SCAN can give V, Cr or Mn moments that are too large, or that the real metal lacks, and may then make it far too soft. In one test, on ten metals in which a third or more of the atoms were of those elements and had at least 1 μB, three bulk moduli were 24 to 43% below the measured ones, and the rest within 18%.", "The remaining notes are on the crystal's structure and ground state.", "r²SCAN puts the magnetic metals Cr, Fe and Co too low in energy beside many of their compounds, so one that has been made can seem unstable, most of all where that element is among its competing phases.", "r²SCAN can give a metal moments that are too large, or that the real one lacks, and can choose the wrong order."], "caution": "The crystal's structure or ground state is in some doubt; see the notes after the results.", "values": {"log_moment_slope_with_log_volume": 3.88, "hydrostatic_bulk_modulus_GPa": 99.9}, "structure": {"cell": {"a": 5.102, "b": 5.178, "c": 7.487}, "sites": [["Zr", "4e", 0, 0.25, 0.6259], ["V", "4a", 0, 0, 0], ["Cr", "4c", 0.25, 0.25, 0.25]], "relaxed_in": "r²SCAN", "starting_structure": "a calculated one from the Alexandria database"}, "ground_state": {"method": "r²SCAN", "program": "dft", "energy_above_hull_meV_per_atom": 66, "magnetic_order": "antiferromagnetic"}, "notes_on_the_results": {"notes": ["With 2% less and more volume (steps of 0.02 in ln V), and the shape and atoms relaxed, in the same magnetic order, the pressure changes by +2.06 and −1.94 GPa, which is a bulk modulus of 99.9 GPa. Each 1% of volume changes a by 0.47%, b by 0.19% and c by 0.34%.", "The integral of the spin density's size, which is 1.12 μB per atom, changes by −8.12% when squeezed and by +7.41% when stretched, so d ln m/d ln V is 3.88.", "The remaining notes are on the crystal's structure and ground state.", "In its magnetic order, a distortion strains the crystal by up to 0.2%, which is averaged out in the structure that is given."]}, "run_times": {"this_property": ["r²SCAN relaxation in a fixed cell, 9 runs (6 atoms, 10×10×10 k-mesh, spin-polarised): from 64 s (2 steps) to 2.2 min (3 steps) on 16 vCPUs (Intel Xeon), summing to 13 min."]}}